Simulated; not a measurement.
{"formula": "Al2O3", "space_group": "R-3c", "property": "the elastic constants, and the bulk, shear and Young's moduli", "method": {"name": "small strains, starting from the crystal as relaxed in MS2", "program": "VASP 6.6.1", "run_in": "MS2", "as_run": ["VASP strained the relaxed crystal, in MS2."], "in_general": "The cell is strained slightly along each independent direction, its atoms are relaxed, and the elastic constants are read from the stresses, in the ground state's own method and magnetic order. The moduli are Hill's means for a dense polycrystal at 0 K. They say how a perfect crystal gives at first, and nothing of when it yields or breaks. Our DFT code, VASP or ABINIT gives the forces and stresses, and our own scripts fit the constants to them. Outside our DFT code they also relax the atoms, and they correct VASP's stress for its cutoff."}, "notes": ["VASP strained the relaxed crystal, in MS2."], "structure": {"cell": {"a": 4.758, "c": 12.97}, "sites": [["Al", "12c", 0, 0, 0.148], ["O", "18e", 0.3059, 0, 0.25]], "relaxed_in": "MS2", "starting_structure": "a measured one from the Crystallography Open Database"}, "values": {"bulk_modulus_in_GPa": 256, "shear_modulus_in_GPa": 163, "Young's_modulus_in_GPa": 404}, "notes_on_the_results": {"notes": ["Elastic constants in GPa (atoms relaxed under strains of about 1%, x along a and y in the plane of a and b): C₁₁ = 497, C₁₂ = 165, C₁₃ = 121, C₃₃ = 495, C₄₄ = 149, C₁₄ = 20.3.", "A polycrystal, by Hill's mean: bulk modulus 256 GPa, shear modulus 163 GPa, Young's modulus 404 GPa, Poisson's ratio 0.24."]}, "run_times": {"this_calculation": ["The learned potential PET-OMat, finite-difference Hessian to precondition DFT's relaxation, 4 runs (10 atoms): 8 to 9 s each on 4 vCPUs (Intel Xeon), summing to 33 s.", "VASP, MS2 relaxation in a fixed cell for the elastic constants, 4 runs (10 atoms, 6×6×6 k-mesh, 3 steps): 88 s to 3.2 min each on 16 vCPUs (AMD EPYC), summing to 8.6 min.", "Together these used 2.3 vCPU-hours."]}}